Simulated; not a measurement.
{"formula": "TlCoRhSe3", "space_group": "P2_1/m", "property": "Bader charges", "method": {"name": "r²SCAN, with Bader's analysis of the density", "program": "our DFT code", "known_error": "In our tests on over 100 crystals, our DFT code's and VASP's mean charges of an element differed by 0.01 e in the median, and by about 0.3 e at most, in perchlorates, where our DFT code's match a calculation with all the electrons."}, "notes": ["Sites are numbered by element in the order of the structure's list, and are given only where an element's atoms differ by 0.05 e or more.", "A Bader charge is not an oxidation state: in a salt it's usually smaller, and in an alloy it also counts how the atoms share the space.", "Our own script averages the atoms' charges, and gives any maximum of the density on a bond between two like atoms of a non-metal or metalloid to those atoms.", "The values leave out spin–orbit coupling.", "The remaining notes are on the crystal's structure and ground state.", "r²SCAN's large moments can open a gap in a chalcogenide or pnictide of Fe, Co or Ni that is really a metal, as FeSe is, though a real gap may also be over twice as wide.", "r²SCAN can choose the wrong magnetic order, or give one to a crystal that really has none."], "caution": "The crystal's structure or ground state is in some doubt; see the notes after the results.", "structure": {"cell": {"a": 8.058, "b": 3.746, "c": 9.81, "beta": 113.38}, "sites": [["Tl", "2e", 0.0198, 0.25, 0.2784], ["Co", "2e", 0.5203, 0.25, 0.6023], ["Rh", "2e", 0.4782, 0.25, 0.1559], ["Se", "2e", 0.3387, 0.25, 0.8818], ["Se", "2e", 0.6803, 0.25, 0.4369], ["Se", "2e", 0.7409, 0.25, 0.8477]], "relaxed_in": "r²SCAN", "starting_structure": "a calculated one from the Alexandria database"}, "values": {"mean_charges_e": {"Tl": 0.59, "Co": 0.64, "Rh": 0.32, "Se": -0.52}, "charges_of_unlike_sites_e": {"Se1": -0.3, "Se2": -0.68, "Se3": -0.58}, "mean_basin_volumes_Å3": {"Tl": 30.3, "Co": 12.2, "Rh": 15.4, "Se": 26.0}}, "ground_state": {"method": "r²SCAN", "program": "our DFT code", "energy_above_hull_meV_per_atom": 25, "magnetic_order": "antiferromagnetic"}, "notes_on_the_results": {"notes": ["The remaining notes are on the crystal's structure and ground state.", "In its magnetic order, a distortion strains the crystal by up to 1.3% and shifts atoms by up to 0.08 Å, which is averaged out in the structure that is given.", "The ground state's band edges weren't searched for again with spin–orbit coupling, so its gap with that may be too wide."]}, "run_times": {"this_property": ["Our DFT code, r²SCAN single point with Bader charges (24 atoms, 72 k-points, spin-polarised): 4.9 min on 16 vCPUs (Intel Xeon)."]}}